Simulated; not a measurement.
{"formula": "Y2CuGe2", "space_group": "C2/m", "property": "magnetic moments under pressure", "method": {"name": "r²SCAN, from cells of slightly less and more volume with the shape and atoms relaxed, at 0 K", "program": "dft", "known_error": "In our tests of r²SCAN on three strongly magnetic metals, the net moment's fall with pressure was within 12% of the measured one in two of them, but three times too small in YFe₂, and in 29 crystals whose d ln m/d ln V was 1 or more, another meta-GGA found no magnetic order in half, and typically differed by a factor of two in the rest."}, "notes": ["The remaining notes are on the crystal's structure and ground state.", "r²SCAN can give a metal moments that are too large, or that the real one lacks, and can choose the wrong order."], "caution": "The crystal's structure or ground state is in some doubt; see the notes after the results.", "values": {"log_moment_slope_with_log_volume": -0.3, "hydrostatic_bulk_modulus_GPa": 91.3}, "structure": {"cell": {"a": 10.571, "b": 4.227, "c": 10.252, "beta": 118.17}, "sites": [["Y", "4i", 0.0073, 0, 0.3291], ["Y", "4i", 0.1878, 0, 0.1035], ["Cu", "4i", 0.2788, 0, 0.6461], ["Ge", "4i", 0.354, 0, 0.4325], ["Ge", "4i", 0.4826, 0, 0.1189]], "relaxed_in": "r²SCAN", "starting_structure": "a calculated one from the Alexandria database"}, "ground_state": {"method": "r²SCAN", "program": "dft", "energy_above_hull_meV_per_atom": 47, "magnetic_order": "ferromagnetic", "kind_of_order_is_decided_in_this_method": false}, "notes_on_the_results": {"notes": ["With 2% less and more volume (steps of 0.02 in ln V), and the shape and atoms relaxed, in the same magnetic order, the pressure changes by +1.91 and −1.74 GPa, which is a bulk modulus of 91.3 GPa. Each 1% of volume changes a by 0.39%, b by 0.27% and c by 0.34%, and the angles too.", "The integral of the spin density's size, which is 0.14 μB per atom, changes by +0.61% when squeezed and by −0.60% when stretched, so d ln m/d ln V is −0.30. The net moment changes by +0.007 and −0.007 μB per formula unit.", "The remaining notes are on the crystal's structure and ground state.", "The magnetic order is undecided, since the lowest states are too close to rank with confidence."]}, "run_times": {"this_property": ["r²SCAN relaxation in a fixed cell, 7 runs (10 atoms, 480 k-points, spin-polarised): from 23 s (2 steps) to 1.8 min (4 steps) on 16 vCPUs, summing to 7.4 min."]}}